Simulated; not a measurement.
{"formula": "Li3UO4", "space_group": "I4/mmm", "property": "band gap", "method": {"name": "HSE06, without phonons or spin–orbit coupling", "program": "dft", "known_error": "We have no test on such magnets, and in our tests on four magnetic dioxides of actinides HSE06 missed the measured gap by 0.3 eV on average."}, "notes": ["Whether the gap is direct is judged in the zone of the magnetic cell, which is twice as large as the crystal's primitive cell and folds its bands.", "Spin–orbit coupling, which is left out, splits a partly filled f shell, and may change this gap markedly.", "The remaining notes are on the crystal's structure and ground state.", "The ground state's moments on uranium are the spins alone, without the orbital moments that spin–orbit coupling brings. The real moments on uranium, and their order, may be quite different, or they may vanish.", "r²SCAN+U can choose the wrong magnetic order, or give one to a crystal that really has none."], "structure": {"cell": {"a": 4.473, "c": 8.368}, "sites": [["Li", "2a", 0, 0, 0], ["Li", "4d", 0, 0.5, 0.25], ["U", "2b", 0, 0, 0.5], ["O", "4c", 0, 0.5, 0], ["O", "4e", 0, 0, 0.2601]], "relaxed_in": "r²SCAN+U (U = 1 eV on uranium)", "starting_structure": "a calculated one from the Materials Project"}, "values": {"band_gap_eV": 3.66, "gap_type": "direct", "least_direct_gap_eV": 3.66, "band_gap_with_spin_orbit_eV": null, "sizes_of_the_largest_moments_within_atomic_spheres_μB": {"U": 0.83}}, "ground_state": {"method": "r²SCAN+U", "program": "dft", "energy_above_hull_meV_per_atom": 0, "band_gap_eV": 2.32, "band_gap_with_spin_orbit_eV": 1.91, "magnetic_order": "antiferromagnetic"}, "notes_on_the_results": {"notes": ["HSE06 with spin–orbit coupling isn't set up here for magnets. The change that the coupling makes in r²SCAN+U would leave a gap of 3.24 eV, but what it does to this partly filled shell there needn't hold in HSE06."]}, "run_times": {"this_property": ["HSE06 single point with band energies, 2 runs (16 atoms, 48 k-points, bands at 3 k-points, spin-polarised): 87 to 89 s each on 16 vCPUs (AMD EPYC).", "PBEsol+U single point, 2 runs (16 atoms, 3×3×3 k-mesh, spin-polarised): 3 to 4 s each on 4 vCPUs (AMD EPYC).", "PBEsol+U search for the lowest filling of the orbitals (16 atoms, 3×3×3 k-mesh, spin-polarised, light settings): 5 s on 4 vCPUs (AMD EPYC).", "Together these used 48 vCPU-minutes."]}}